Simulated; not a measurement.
{"formula": "CaMn(SO4)2", "space_group": "P-3m1", "property": "band gap", "method": {"name": "HSE06, without phonons or spin–orbit coupling", "program": "dft"}, "notes": ["Whether the gap is direct is judged in the zone of the magnetic cell, which is twice as large as the crystal's primitive cell and folds its bands.", "Excitations within a partly filled d shell can absorb light far below this gap.", "The remaining notes are on the crystal's structure and ground state.", "r²SCAN+U can choose the wrong magnetic order, or give one to a crystal that really has none."], "values": {"band_gap_eV": 6.15, "gap_type": "indirect", "least_direct_gap_eV": 6.18, "sizes_of_the_largest_moments_within_atomic_spheres_μB": {"Mn": 4.3}}, "structure": {"cell": {"a": 5.148, "c": 6.804}, "sites": [["Ca", "1a", 0, 0, 0], ["Mn", "1b", 0, 0, 0.5], ["S", "2d", "1/3", "2/3", 0.2119], ["O", "2d", "1/3", "2/3", -0.0033], ["O", "6i", 0.1764, 0.8236, 0.2835]], "relaxed_in": "r²SCAN+U (U = 1.7 eV on Mn)", "starting_structure": "a calculated one from the Alexandria database"}, "ground_state": {"method": "r²SCAN+U", "program": "dft", "energy_above_hull_meV_per_atom": 51, "band_gap_eV": 5.05, "magnetic_order": "antiferromagnetic"}, "notes_on_the_results": {"on_the_method": {"known_error": "We have no test on such salts of divalent manganese, and in our tests on ten ionic halides without moments, to which it gave 4 to 6 eV, HSE06 was 1.1 to 2.6 eV narrower than the measured band gap."}}, "run_times": {"this_property": ["HSE06 single point with band energies (24 atoms, 18 k-points, bands at 6 k-points, spin-polarised): 37 s on 16 vCPUs (AMD EPYC)."]}}